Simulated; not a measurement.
{"formula": "TiS", "space_group": "P-6m2", "property": "barrier to an atom's migration", "of": {"atom": "S", "mechanism": "interstitial", "path": "the easiest"}, "method": {"name": "r²SCAN in a supercell, on paths from nudged elastic bands in the learned potential PET-MAD", "program": "The DFT code, with UPET 0.3.1 and ASE 3.30 for the paths"}, "notes": ["The barrier is the least energy, above the lowest form of one isolated interstitial, at which the hops that were found join into an endless path. The energy to make the interstitial, its binding to other defects, and zero-point motion are left out.", "The supercell has 54 atoms and repeats every 9.6 Å, with the crystal's lattice held. The interstitial is neutral, since the crystal is a metal.", "The potential's own values and the hops' lengths come from structures that the learned potential PET-MAD relaxed and DFT didn't. The potential was trained on r²SCAN.", "Fixed settings of the search for hops, unless a run says otherwise: BFGS relaxes the defect's forms to 0.015 eV/Å or for 150 steps, whichever comes first. A band starts with 5 to 9 images between its ends, and has springs of 1 eV/Å² and the improved tangent. FIRE moves it to 0.3 eV/Å or for 25 steps, and then, with its top image climbing and looser limits for the others, to 0.04 eV/Å or for 80 steps. A band that passes a resting place is split there. A top image that hasn't settled is then moved on its own, by BFGS. A hop is given up if its ends relax to other places, if over 0.12 eV/Å is left on its top image, or if an atom jumps over 2.2 Å between images. In a larger cell BFGS relaxes each form and saddle to 0.01 eV/Å or for 110 steps, with a saddle kept from moving along its band. Any band still running 120 minutes into the search is stopped, and so is any relaxation at 180 minutes.", "Fixed settings of DFT's correction of a hop: it takes up to 10 quasi-Newton steps, which start from the potential's force constants and move no atom over 0.2 Å. They end once the next is predicted to change the energy by under 0.02 eV, or 0.06 after the last that is allowed, and that change is added. A saddle whose first forces reach 0.15 eV/Å (rms) is also tested by a step off it, if any step is left."], "caution": "Some of these results are doubtful; see the notes after them.", "structure": {"cell": {"a": 3.266, "c": 3.212}, "sites": [["Ti", "1a", 0, 0, 0], ["S", "1d", "1/3", "2/3", 0.5]], "relaxed_in": "r²SCAN", "starting_structure": "a calculated one from the Materials Project"}, "values": {"barrier_eV": 2.09, "path_crosses_the_crystal": "in all three directions", "hops_calculated_in_DFT": [{"between": "form B and form B", "atoms_move_by_Å": [1.28, 0.97, 0.96], "saddle_above_the_lowest_form_eV": 2.09}], "neighbours_of_the_atom_that_moves_farthest": {"at_the_limiting_saddle": "3 Ti at 2.28 Å and 2 S at 2.11 Å", "nearest_other_atom_there": "S at 3.53 Å", "nearest_Ti_there_had_they_not_moved": "1.65 to 2.01 Å"}, "by_the_learned_potential_alone": {"barrier_without_size_correction_eV": 1.31, "energies_along_the_limiting_hop_without_size_correction_eV": [0.87, 0.99, 1.08, 1.31, 1.08, 0.99, 0.87], "limiting_hop_bows_by_Å": 0.4}}, "ground_state": {"method": "r²SCAN", "program": "dft", "energy_above_hull_meV_per_atom": 0, "magnetic_order": "none"}, "notes_on_the_results": {"notes": ["As the potential relaxes it in this supercell, without DFT, the interstitial can rest in several forms. Form A is at (0.67, 0.33, 0.00), with 3 Ti at 2.19 Å and 6 S at 2.65 Å. Form B, which is 0.87 eV higher, is a pair of S atoms 1.93 Å apart, in place of one on a site of S.", "The barrier isn't corrected for the strain between the defect and its periodic copies, which is often worth 0.1 eV. The potential's correction, from a cell of 324 atoms (17.0 Å), wasn't applied, since the potential is too far from r²SCAN here.", "On the potential's interstitial and saddle, r²SCAN found forces of 0.16 eV/Å (rms). Relaxing them in r²SCAN moved atoms by up to 0.21 Å. That took 1 step for the interstitial and 2 steps for the saddle.", "Joining hops into one network in all three directions takes 2.09 eV, by a calculation that rests partly on structures which only the potential PET-OMat relaxed.", "In the supercell the potential has 1.31 eV for the saddle that limits its own easiest path, and on the same structures, with no atom moved, a second potential, PET-OMat, has 1.56 eV.", "The search follows a limited number of forms and hops, and can miss a lower path. Of 2 candidate hops, 1 was followed to a saddle."]}, "run_times": {"this_property": ["The learned potential PET-MAD, relaxations and nudged elastic bands for an interstitial's hops (55 atoms, at least 1 path, minima and saddles relaxed again with 325 atoms): 7.2 min on 16 vCPUs (Intel Xeon).", "The learned potential PET-MAD, finite-difference Hessian to precondition DFT's steps, 2 runs (55 atoms): 37 to 43 s each on 4 vCPUs.", "r²SCAN single point, 6 runs (55 atoms, 5×5×5 k-mesh): 34 to 92 s each on 16 vCPUs (AMD EPYC), summing to 5.7 min.", "Together these used 3.5 vCPU-hours."]}}